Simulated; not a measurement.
{"formula": "Na3Eu2(BO3)3", "space_group": "Amm2", "property": "Bader charges", "method": {"name": "r²SCAN, with Bader's analysis of the density", "program": "our DFT code", "known_error": "In our tests on over 100 crystals, our DFT code's and VASP's mean charges of an element differed by 0.01 e in the median, and by about 0.3 e at most, in perchlorates, where our DFT code's match a calculation with all the electrons."}, "notes": ["A Bader charge is not an oxidation state: in a salt it's usually smaller, and in an alloy it also counts how the atoms share the space.", "Our own script averages the atoms' charges, and gives any maximum of the density on a bond between two like atoms of a non-metal or metalloid to those atoms.", "The remaining notes are on the crystal's structure and ground state.", "r²SCAN puts Eu's filled 4f levels too high, which narrows the gap of a compound of divalent Eu or closes it, and its volume can be 5% too small. It also binds trivalent Eu too weakly, by about 0.6 eV for each Eu atom beyond its usual error, in our test against measurement.", "Beside the open 4f shell of trivalent Ce, Eu or Yb, the gap in r²SCAN usually opens at the 4f levels, and was 4 to 8 times too narrow in our tests on five oxides.", "r²SCAN can choose the wrong magnetic order, or give one to a crystal that really has none."], "caution": "The crystal's structure or ground state is in some doubt; see the notes after the results.", "structure": {"cell": {"a": 5.082, "b": 11.115, "c": 6.96}, "sites": [["Na", "2a", 0, 0, 0], ["Na", "2a", 0, 0, 0.4311], ["Na", "2b", 0.5, 0, 0.6833], ["Eu", "4e", 0.5, 0.2134, 0.3188], ["B", "2b", 0.5, 0, 0.0977], ["B", "4d", 0, 0.2207, 0.6407], ["O", "2b", 0.5, 0, 0.2965], ["O", "4d", 0, 0.1671, 0.2206], ["O", "4e", 0.5, 0.1067, 0.9998], ["O", "8f", 0.2357, 0.1623, 0.608]], "relaxed_in": "r²SCAN", "starting_structure": "a guess, made by putting other elements into another crystal's structure, and relaxing or resizing it with learned potentials"}, "values": {"mean_charges_e": {"Na": 0.89, "Eu": 2.14, "B": 2.39, "O": -1.57}, "mean_basin_volumes_Å3": {"Na": 8.6, "Eu": 14.4, "B": 1.6, "O": 15.2}}, "ground_state": {"method": "r²SCAN", "program": "our DFT code", "energy_above_hull_meV_per_atom": 15, "magnetic_order": "antiferromagnetic", "kind_of_order_is_decided_in_this_method": false}, "notes_on_the_results": {"notes": ["The remaining notes are on the crystal's structure and ground state.", "Its Eu has a moment of about 6 μB, which marks it as trivalent, or nearly so. The real trivalent ion has no moment in its ground state, since its orbital moment, which is left out here, cancels its spin. r²SCAN also puts its one empty majority-spin 4f level at or just above the Fermi level, which closes any real gap or makes it far too narrow.", "The magnetic order is undecided, since the states that were compared may fill their orbitals differently."]}, "run_times": {"this_property": ["Our DFT code, r²SCAN single point with Bader charges (34 atoms, 96 k-points, spin-polarised): 50 s on 16 vCPUs (AMD EPYC)."]}}